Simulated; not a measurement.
{"formula": "K3La2TbSe6", "space_group": "C2/m", "property": "band gap", "method": {"name": "HSE06, without phonons or spin–orbit coupling", "program": "our DFT code", "known_error": "In our tests on six semiconductors with 4f electrons in the core, HSE06's gap was narrower than the measured one, mostly an edge of absorption, by 0.35 eV on average and by up to 0.6."}, "notes": ["Real 4f levels can lie within the gap, and absorb light below it.", "Coordinates of k are in the reciprocal axes of the conventional cell.", "The remaining notes are on the crystal's structure and ground state.", "Tb is calculated as trivalent, with its 4f electrons held in the core, so their moment and levels are left out. Its PAW file is pslibrary's, regenerated with an added f projector that was set by agreement with VASP."], "structure": {"cell": {"a": 7.515, "b": 13.019, "c": 7.952, "beta": 108.39}, "sites": [["K", "2a", 0, 0, 0], ["K", "4g", 0, 0.3318, 0], ["La", "4h", 0, 0.1664, 0.5], ["Tb", "2d", 0, 0.5, 0.5], ["Se", "4i", 0.249, 0, 0.7133], ["Se", "8j", 0.2321, 0.3388, 0.7131]], "relaxed_in": "r²SCAN+rVV10", "starting_structure": "a calculated one from the Alexandria database"}, "values": {"band_gap_eV": 2.9, "gap_type": "indirect", "valence_top_at": "Γ", "conduction_bottom_at": "zone-boundary point k = (0, 1, 0)", "least_direct_gap_eV": 3.21, "least_direct_gap_at": "zone-boundary point k = (0.5, 0.5, −0.5)"}, "ground_state": {"method": "r²SCAN+rVV10", "program": "our DFT code", "energy_above_hull_meV_per_atom": 5, "band_gap_eV": 2.47, "magnetic_order_without_4f_moments": "none"}, "run_times": {"this_property": ["Our DFT code, HSE06 single point with band energies (12 atoms, 3×3×3 k-mesh, bands at 5 k-points): 2.2 min on 16 vCPUs (Intel Xeon)."]}}